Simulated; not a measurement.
{"formula": "Y2RuGa", "space_group": "P4/mmm", "property": "optical response and colour of a metal", "method": {"name": "r²SCAN", "program": "dft", "known_error": "In our tests on 21 metals, its reflectance near 633 nm missed the measured one by 4 percentage points in the median, but by 19 to 28 in copper, TiN and AuAl₂, and in an earlier test by 38 in VN."}, "notes": ["The spectrum is that of independent particles, without local fields or spin–orbit coupling. The free electrons' damping isn't calculated, but taken as 0.1 eV. The transitions between bands are smeared by 0.1 eV, and their lifetimes, which would smooth peaks and dips, are left out.", "A reflectance is a flat surface's at normal incidence, and the colour is that of its mirror reflection in daylight. They and ε are means over polarisations. The film is free-standing and has that mean ε, and the sunlight is AM1.5G. The sphere is far smaller than the wavelength, and a value for a range is a mean over photon energy.", "The lowest plasmon is taken as the first energy at which ε₁ rises through zero with an ε₂ under 2, or under 5 if that zero is sharp. The strongest peak of energy loss can lie far higher. Over 8 eV ε₁ often grazes zero, so the plasmon can be many eV wide, and another zero could have counted. Its energy hasn't been tested against measurement."], "caution": "The crystal's structure or ground state is in some doubt; see the notes after the results.", "values": {"unscreened_plasma_energy_of_free_electrons_eV": 4.89, "least_unscreened_plasma_energy_over_polarisations_eV": 4.69, "polarisation_of_plasmon_and_onset": "along c", "lowest_plasmon_eV": 13.03, "interband_onset_eV": null, "reflectance_percent": {"450 nm": 47, "550 nm": 51, "633 nm": 53, "650 nm": 53}, "permittivity_at_633_nm": {"ε1": -0.44, "ε2": 19}, "interband_ε2": {"0.5 eV": 16, "0.75 eV": 18, "1 eV": 15, "1.25 eV": 22, "1.5 eV": 28, "2 eV": 18, "3 eV": 15, "5 eV": 8.2}, "plasmonic_quality_−ε1/ε2_at_633_nm": 0.02, "colour_CIELAB": {"L*": 77, "a*": 0, "b*": 4, "C*": 4}, "sunlight_absorbed_by_an_opaque_piece_percent": 45, "daylight_through_a_10_nm_film_percent": 26, "width_of_hyperbolic_range_eV": 0.0, "absorption_of_a_small_sphere_in_water_um2_per_um3": {"400 to 700 nm": 15, "700 to 1350 nm": 5.8}, "mean_interband_ε2_from_800_to_2500_nm": 20}, "structure": {"cell": {"a": 3.489, "c": 6.99}, "sites": [["Y", "2g", 0, 0, 0.2334], ["Ru", "1c", 0.5, 0.5, 0], ["Ga", "1d", 0.5, 0.5, 0.5]], "relaxed_in": "r²SCAN", "starting_structure": "a calculated one, made by putting other elements into a structure from the Materials Project or the Crystallography Open Database and relaxing it with the learned potential PET-OMat"}, "ground_state": {"method": "r²SCAN", "program": "dft", "energy_above_hull_meV_per_atom": 41, "magnetic_order": "none"}, "notes_on_the_results": {"notes": ["The free electrons' plasma energy is 4.89 eV (4.7 across c and 5.3 along c). The plasmon is given for light polarised along c, where the crystal conducts best. That polarisation's ε₁ first rises through zero at 1.02 eV, but with an ε₂ of 9.9 that is too damped to count as a plasmon. The lowest zero that is sharp, or has little loss, is the plasmon at 13.03 eV.", "Up to 8 eV, the mean ε₂ of the transitions between bands has a local peak of 30 at 1.4 eV. For light polarised along c, the ε₂ of the transitions between bands is already over 1 at 0.3 eV, the lowest energy that is looked at, so no onset is given. A clear window, in which it stays under 1 just above the plasmon, is looked for only where the plasmon lies under 5 eV.", "At 633 nm, by axis, ε is −2.5 + 20i across c and 3.7 + 15i along c. Depending on the polarisation, it reflects 56% across c and 46% along c, a contrast of 11 points by the unrounded values.", "The absorption of a small sphere of it in water has no strong, clear peak between 0.5 and 5 eV, but rises to 63 μm² per μm³ by 5 eV. The sphere's plasmon needs ε₁ near −3.5 and a small ε₂.", "From 1.76 eV to 2.49 eV, ε₁ is negative for one polarisation and positive for another, and that is the widest of several such stretches. But to count as hyperbolic it has to be larger in size than ε₂ in both, and no such range is 0.05 eV wide. Within that stretch it comes nearest at 2.00 eV, where ε is −2.5 + 20i across c and 4.4 + 16i along c.", "The remaining notes are on the crystal's structure and ground state.", "Learned potentials relaxed some other structures of this formula and put them higher, and DFT didn't calculate them, so one may still be lower."]}, "run_times": {"this_property": ["r²SCAN single point with independent-particle optics (4 atoms, 648 k-points, 324-point k-mesh for the optics, 66 bands, k·p interpolation between the k-points): 30 s on 4 vCPUs (AMD EPYC)."]}}